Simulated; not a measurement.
{"formula": "Sr2RhTeO6", "space_group": "C2/m", "property": "relaxed structure and formation energy", "method": {"name": "r²SCAN", "program": "dft", "known_error": "On oxides and halides in our tests, it missed measured formation enthalpies by 0.07 eV per atom and volumes by 1% on average. Its competing phases and elements may have used any of our builds. Put on one zero, their energies agreed within 0.13 meV per atom in nine of ten, but about one magnetic run in fifty ended in another state."}, "notes": ["A learned potential took the relaxation's first steps, and DFT finished it. No distortion of lower symmetry was looked for, except any that an order of spins or orbitals brings, so the crystal may be unstable against one.", "The values with spin–orbit coupling rest on a further run, with no atom moved and the spins started along c. All the others leave it out.", "The hull is built from a list of measured and predicted phases of these elements, in the same method. Most of those were relaxed by a learned potential and then loosely by DFT, which in a few left the potential's cell as it was.", "In our tests the cohesive energies of 22 transition metals missed by 0.4 eV per atom on average, and a compound carries its elements' errors in proportion.", "A label such as O1 counts that element's sites, in the structure's order.", "The formation energy is relative to fcc Sr (ferromagnetic in r²SCAN, unlike the real metal; the moments lower that metal by about 8 meV per Sr atom), fcc Rh, trigonal Te and O₂ molecules.", "Our list of phases has no other structure of this formula, so none was compared.", "Its gap is called direct or indirect in the zone of the magnetic cell, which is twice as large as the crystal's primitive cell and folds its bands.", "The magnetic orders were compared without spin–orbit coupling, which is strong on Rh, and can change which is lowest.", "r²SCAN can choose the wrong magnetic order, or give one to a crystal that really has none."], "caution": "Some of these results are doubtful; see the notes after them.", "structure": {"cell": {"a": 10.849, "b": 5.404, "c": 4.955, "beta": 108.2}, "sites": [["Sr", "4i", 0.2284, 0, 0.7164], ["Rh", "2a", 0, 0, 0], ["Te", "2d", 0, 0.5, 0.5], ["O", "4i", 0.3293, 0, 0.2347], ["O", "8j", 0.0722, 0.25, 0.3024]], "relaxed_in": "r²SCAN", "before_relaxation": {"source": "a calculated one from the Alexandria database", "space_group": "C2/m", "cell": {"a": 11.016, "b": 5.47, "c": 5.041, "beta": 109.14}, "sites": [["Sr", "4i", 0.2303, 0, 0.7166], ["Rh", "2a", 0, 0, 0], ["Te", "2d", 0, 0.5, 0.5], ["O", "4i", 0.327, 0, 0.2334], ["O", "8j", 0.0727, 0.2492, 0.3032]]}}, "values": {"formation_energy_eV_per_atom": -1.944, "energy_above_hull_meV_per_atom": 87, "cohesive_energy_eV_per_atom": 4.78, "band_gap_eV": 0.64, "gap_is_direct": false, "least_direct_gap_eV": 0.74, "density_g_per_cm3": 6.04, "volume_Å3_per_atom": 13.8, "magnetic_order": "antiferromagnetic", "kind_of_order_is_decided_in_this_method": true, "net_moment_μB_per_formula_unit": 0.0, "formation_energy_with_spin_orbit_eV_per_atom": -1.938, "band_gap_with_spin_orbit_eV": 0.6, "dimensions_of_bonding": 3, "is_polar": false, "nearest_neighbours_Å": {"Te–O": 1.91, "Rh–O": 1.99, "Sr–O": 2.46}, "neighbours": {"Sr": "8 O at 2.46 to 2.92 Å [2 more O at 3.50 Å]", "Rh": "4 O at 1.99 Å [RhO₄ square, angles 86 to 94°]", "Te": "6 O (2 at 1.91 and 4 at 1.97 Å) [TeO₆ octahedron, angles 84 to 96°]", "O1": "1 Te at 1.91 Å and 4 Sr (1 at 2.46, 2 at 2.80 and 1 at 2.92 Å)", "O2": "1 Te at 1.97 Å, 1 Rh at 1.99 Å (Te–O–Rh 136°) and 2 Sr at 2.58 and 2.59 Å"}, "shortest_distances_of_other_pairs_Å": {"Sr–Rh": 3.21, "Sr–Sr": 3.57}, "lowest_mixture_of_other_formulas": [{"formula": "Sr3TeO6", "space_group": "P-1", "share_of_atoms": 0.447, "formation_energy_eV_per_atom": -2.558, "structure_is_from": "the Materials Project"}, {"formula": "Sr3Rh16O32", "space_group": "P-1", "share_of_atoms": 0.297, "formation_energy_eV_per_atom": -1.254, "structure_is_from": "the Materials Project"}, {"formula": "SrTeO3", "space_group": "P2_1/c", "share_of_atoms": 0.243, "formation_energy_eV_per_atom": -2.106, "structure_is_from": "the Materials Project"}, {"formula": "RhTe", "space_group": "P2_1/c", "share_of_atoms": 0.014, "formation_energy_eV_per_atom": -0.397, "structure_is_by_analogy": true}], "energy_above_that_mixture_meV_per_atom": 87}, "notes_on_the_results": {"notes": ["Through its 8 O, Sr shares faces with 2 Sr and 1 Te, edges with 2 Sr, 1 Rh and 2 Te, and corners with 4 Sr, 2 Rh and 1 Te. Through its 4 O, Rh shares edges with 2 Sr, and corners with 4 Sr and 4 Te. Through its 6 O, Te shares faces with 2 Sr, edges with 4 Sr, and corners with 2 Sr and 4 Rh.", "Without a U, the gap in r²SCAN of a compound with moments on an open d shell can be several times too narrow."]}, "run_times": {"relaxation_and_ground_state": ["The learned potential PET-MAD, first guess at the structure, which DFT may not use (10 atoms): 13 s on 4 vCPUs (AMD EPYC).", "r²SCAN single point, 9 runs: from 7 s (10 atoms, 84 k-points, light settings) to 19 s (20 atoms, 48 k-points, spin-polarised, light settings) on 4 vCPUs (AMD EPYC), summing to 2.1 min.", "r²SCAN single point, 6 runs (spin-polarised): from 10 s (20 atoms, 60 k-points, light settings) to 23 s (20 atoms, 168 k-points) on 16 vCPUs, summing to 89 s.", "r²SCAN relaxation (10 atoms, 135 k-points, spin-polarised, 6 steps): 14 s on 16 vCPUs (AMD EPYC).", "r²SCAN single point with band energies, 4 runs (20 atoms, spin-polarised): from 11 s (48 k-points, bands at 14 k-points) to 2.2 min (168 k-points, bands at 251 k-points) on 16 vCPUs, summing to 3.4 min.", "r²SCAN+SOC single point with band energies (20 atoms, 48 k-points, bands at 14 k-points): 51 s on 16 vCPUs (AMD EPYC).", "Together these used 1.7 vCPU-hours."]}}